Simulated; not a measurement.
{"formula": "NaTl2TiCl6", "space_group": "P-1", "property": "altermagnetism and spin splitting", "method": {"name": "r²SCAN+U+rVV10 (U = 1.4 eV on Ti)", "program": "dft", "known_error": "Its classing of a given order agreed with a second analysis for all 137 antiferromagnets in our tests, so it is as sure as the calculated order and structure."}, "notes": ["These values belong to the calculated collinear order, which may well not be the real one, and another order would have others.", "The values leave out spin–orbit coupling.", "The remaining notes are on the crystal's structure and ground state.", "In our tests on five chlorides and bromides, the gap in r²SCAN with a U was up to 1.5 eV too narrow.", "r²SCAN+U+rVV10 can choose the wrong magnetic order, or give one to a crystal that really has none.", "A U can give moments to a compound with one d electron that really has none, as it does the metal SrVO₃, and VO₂, whose ions really pair.", "With a U, an order of the d orbitals can distort a crystal far more than it really does."], "caution": "The crystal's structure or ground state is in some doubt; see the notes after the results.", "values": {"is_altermagnet": false, "largest_spin_moment_within_a_sphere_μB": 0.83}, "structure": {"cell": {"a": 6.991, "b": 7.078, "c": 7.136, "alpha": 119.44, "beta": 118.7, "gamma": 90.02}, "sites": [["Na", "1a", 0, 0, 0], ["Tl", "2i", 0.2526, 0.7423, 0.5003], ["Ti", "1e", 0.5, 0.5, 0], ["Cl", "2i", 0.2027, 0.3076, 0.9848], ["Cl", "2i", 0.269, 0.2826, 0.5263], ["Cl", "2i", 0.3248, 0.7971, 0.0156]], "relaxed_in": "r²SCAN+U+rVV10 (U = 1.4 eV on Ti)", "starting_structure": "a calculated one from the Alexandria database"}, "ground_state": {"method": "r²SCAN+U+rVV10", "program": "dft", "energy_above_hull_meV_per_atom": 0, "magnetic_order": "antiferromagnetic", "kind_of_order_is_decided_in_this_method": false}, "notes_on_the_results": {"notes": ["In the calculated order, spins are parallel out to 7.08 Å, and opposed in all of the Ti–Ti pairs at 7.14 Å and in all at 7.17 Å. The real crystal's pattern can be another.", "It isn't an altermagnet, since a translation takes one spin's atoms to the other's, which makes the two spins' bands the same at every k-point. None of the orders that were searched is one.", "The remaining notes are on the crystal's structure and ground state.", "The crystal's relaxation began in space group R-3 with 10 atoms in the primitive cell, and didn't keep that symmetry.", "The magnetic order is undecided, since the lowest states are too close to rank with confidence.", "The gap depends on the order: in r²SCAN+U+rVV10 and on the same k-points, another state, with a net moment of 1.0 μB per formula unit, has a gap that is 0.07 eV narrower."]}}